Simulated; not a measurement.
{"formula": "YF3", "space_group": "P6_3cm", "property": "Bader charges", "method": {"name": "r²SCAN, with Bader's analysis of the density", "program": "our DFT code", "known_error": "In our tests on over 100 crystals, our DFT code's and VASP's mean charges of an element differed by 0.01 e in the median, and by about 0.3 e at most, in perchlorates, where our DFT code's match a calculation with all the electrons."}, "notes": ["A Bader charge is not an oxidation state: in a salt it's usually smaller, and in an alloy it also counts how the atoms share the space.", "Our own script averages the atoms' charges, and gives any maximum of the density on a bond between two like atoms of a non-metal or metalloid to those atoms.", "The remaining notes are on the crystal's structure and ground state.", "The gap of a halide in r²SCAN is typically 25 to 35% too narrow, by our tests."], "structure": {"cell": {"a": 6.763, "c": 6.949}, "sites": [["Y", "6c", 0.3245, 0, 0], ["F", "2a", 0, 0, 0.0734], ["F", "4b", "1/3", "2/3", 0.4561], ["F", "6c", 0.2716, 0, 0.3311], ["F", "6c", 0.3852, 0, 0.6737]], "relaxed_in": "r²SCAN", "starting_structure": "a guess, made by putting other elements into another crystal's structure, and relaxing or resizing it with learned potentials"}, "values": {"mean_charges_e": {"Y": 2.44, "F": -0.81}, "mean_basin_volumes_Å3": {"Y": 11.5, "F": 11.4}}, "ground_state": {"method": "r²SCAN", "program": "our DFT code", "energy_above_hull_meV_per_atom": 29, "magnetic_order": "none"}, "notes_on_the_results": {"notes": ["The remaining notes are on the crystal's structure and ground state.", "The crystal lies 29 meV per atom above another structure of this formula, a measured one (COD 4124705) in space group Pnma."]}, "run_times": {"this_property": ["Our DFT code, r²SCAN single point with Bader charges (24 atoms, 6×6×6 k-mesh): 30 s on 4 vCPUs (AMD EPYC)."]}}